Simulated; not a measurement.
{"formula": "Ni3(AsO4)2", "space_group": "P-1", "property": "band gap", "method": {"name": "HSE06, without phonons or spin–orbit coupling", "program": "dft", "known_error": "In our tests on 44 magnetic insulators of 3d metals, HSE06 missed the measured gap, mostly an edge of absorption, by 0.7 eV on average, and was usually too wide."}, "notes": ["Whether the gap is direct is judged in the zone of the magnetic cell, which is twice as large as the crystal's primitive cell and folds its bands.", "Excitations within a partly filled d shell can absorb light far below this gap.", "The remaining notes are on the crystal's structure and ground state.", "r²SCAN+U can choose the wrong magnetic order, or give one to a crystal that really has none."], "structure": {"cell": {"a": 5.037, "b": 5.186, "c": 6.509, "alpha": 60.9, "beta": 78.53, "gamma": 70.4}, "sites": [["Ni", "1a", 0, 0, 0], ["Ni", "2i", 0.2532, 0.1656, 0.3653], ["As", "2i", 0.3664, 0.375, 0.7745], ["O", "2i", 0.1731, 0.7247, 0.5902], ["O", "2i", 0.2011, 0.2281, 0.0426], ["O", "2i", 0.3185, 0.5993, 0.196], ["O", "2i", 0.3403, 0.1168, 0.6861]], "relaxed_in": "r²SCAN+U (U = 2.4 eV on Ni)", "starting_structure": "a calculated one from the Open Quantum Materials Database"}, "values": {"band_gap_eV": 4.1, "gap_type": "indirect, but nearly direct", "least_direct_gap_eV": 4.11, "sizes_of_the_largest_moments_within_atomic_spheres_μB": {"Ni": 1.73}}, "ground_state": {"method": "r²SCAN+U", "program": "dft", "energy_above_hull_meV_per_atom": 59, "band_gap_eV": 3.0, "magnetic_order": "antiferromagnetic"}, "notes_on_the_results": {"notes": ["The remaining notes are on the crystal's structure and ground state.", "The crystal lies 59 meV per atom above another structure of this formula, a measured one (COD 9007685) in space group Cmce."]}, "run_times": {"this_property": ["HSE06 single point with band energies (26 atoms, 24 k-points, bands at 7 k-points, spin-polarised): 89 s on 16 vCPUs (AMD EPYC)."]}}